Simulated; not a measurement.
{"formula": "CaV2O(PO4)2", "space_group": "Pnma", "property": "lattice thermal conductivity", "of": {"temperature_K": 600}, "method": {"name": "the phonons' Boltzmann equation with three-phonon, four-phonon and isotope scattering but none by spins, and wave-like tunnelling between branches, on forces from r²SCAN+U", "program": "The DFT code, phono3py 4.13 and FourPhonon 1.3, with our own scripts for the force constants", "known_error": "In our test of r²SCAN near 300 K on 7 crystals with such strongly damped phonons, it was typically a factor of 1.4 from the measured value, and mostly too low. None of those was a metal or a magnet, or held hydrogen."}, "notes": ["The conductivity is a mean over directions, for the perfect lattice as it is at 0 K, whether or not that survives to this temperature.", "The force constants were fitted to the forces in 36 randomly displaced supercells, with Born charges found by perturbation theory with PBEsol+U, on the crystal as relaxed in that, with a U of 2.4 eV on V.", "The forces are those of the ferromagnetic state that was calculated, at 0 K. Heat that the spins carry is left out, and so is their scattering of phonons. That scattering would lower the lattice's part, above all where the spins are disordered. In our test at 300 K, MnF₂, MnO and MnTe, and NiO and Fe₂O₃ with a U, came out at 0.7 to 1.4 times their measured conductivities, but Cr₂O₃ at 3.4 times.", "The strongest bonds set the cubic forces' share, which says little of a loosely held atom.", "The carriers' medians are weighted by the heat that each mode carries, and that of the free path needn't be the product of the other two. These medians follow whichever modes still carry the heat, so more scattering can raise them.", "Branches are counted from the lowest at each wavevector.", "The phonons' mesh has 75 wavevectors, and a listed mode's share of the heat is that of all its equivalent wavevectors together. The modes nearest Γ also stand for the longer waves that the mesh misses, so their shares, and those of the lowest frequencies, depend on the mesh. The four-phonon rates are sampled at random, so the lifetime and share of a mode that is scattered mostly that way can be far off.", "Tunnelling between branches is in the conductivity, and is left out of the shares of the heat and of the medians.", "An element's sites are numbered in the order in which the structure lists them.", "The heat capacity and the diffusivity too are the vibrations' alone.", "Wavevectors q are in the reciprocal axes of the conventional cell.", "The remaining notes are on the crystal's structure and ground state.", "In our tests on oxides, the gap in r²SCAN with a U missed measured ones by 0.5 eV on average, and was about as often too wide as too narrow.", "r²SCAN+U can choose the wrong magnetic order, or give one to a crystal that really has none."], "caution": "Some of these results are doubtful; see the notes after them.", "values": {"conductivity_W_per_m_K": 1.4, "conductivity_by_axis_W_per_m_K": {"a": 1.6, "b": 1.8, "c": 1.0}, "isotopically_pure_conductivity_W_per_m_K": 1.4, "conductivity_in_100_nm_grains_W_per_m_K": 1.4, "conductivity_by_axis_within_one_100_nm_grain_W_per_m_K": {"a": 1.5, "b": 1.7, "c": 0.97}, "frequency_below_which_heat_is_carried_in_100_nm_grains_cm-1": {"50%": 105, "90%": 387}, "percent_of_heat_by_the_lowest_three_branches_in_100_nm_grains": 36, "lattice_thermal_diffusivity_mm2_per_s": 0.48, "isochoric_heat_capacity_MJ_per_m3_K": 3.01, "heat_carriers": {"median_free_path_nm": 1.5, "median_speed_km_per_s": 2.5, "median_lifetime_ps": 0.63, "percent_of_heat_capacity_that_carries_half_the_heat": 1.4}, "frequency_below_which_heat_is_carried_cm-1": {"50%": 89, "90%": 375}, "percent_of_heat_by_frequency_cm-1": {"0 to 100": 53, "100 to 200": 19, "200 to 300": 11, "300 to 400": 9, "400 to 500": 2, "500 to 600": 2, "over 600": 5}, "percent_of_heat_by_branch": {"1": 17, "2": 17, "3": 6, "4": 2, "5": 3, "6": 5, "7 to 168": 50}, "modes_that_carry_the_most_heat": [{"branch": 1, "at": "q = (0, 1/5, 0)", "equivalent_wavevectors": 2, "frequency_cm-1": 31, "speed_km_per_s": 2.9, "lifetime_ps": 12, "percent_of_heat": 6.7}, {"branch": 2, "at": "q = (0, 0, 1/5)", "equivalent_wavevectors": 2, "frequency_cm-1": 27, "speed_km_per_s": 2.9, "lifetime_ps": 13, "percent_of_heat": 6.0}, {"branch": 2, "at": "q = (1/3, 0, 0)", "equivalent_wavevectors": 2, "frequency_cm-1": 34, "speed_km_per_s": 4.3, "lifetime_ps": 3.8, "percent_of_heat": 3.3}, {"branch": 2, "at": "q = (1/3, 0, 1/5)", "equivalent_wavevectors": 4, "frequency_cm-1": 43, "speed_km_per_s": 3.7, "lifetime_ps": 2.5, "percent_of_heat": 3.2}, {"branch": 1, "at": "q = (0, 1/5, 1/5)", "equivalent_wavevectors": 4, "frequency_cm-1": 52, "speed_km_per_s": 3.8, "lifetime_ps": 2.1, "percent_of_heat": 3.0}, {"branch": 3, "at": "q = (1/3, 1/5, 0)", "equivalent_wavevectors": 4, "frequency_cm-1": 56, "speed_km_per_s": 3.1, "lifetime_ps": 2.7, "percent_of_heat": 2.6}, {"branch": 6, "at": "q = (1/3, 0, 1/5)", "equivalent_wavevectors": 4, "frequency_cm-1": 70, "speed_km_per_s": 3.5, "lifetime_ps": 3.0, "percent_of_heat": 2.4}, {"branch": 1, "at": "q = (0, 0, 1/5)", "equivalent_wavevectors": 2, "frequency_cm-1": 26, "speed_km_per_s": 2.8, "lifetime_ps": 5.6, "percent_of_heat": 2.4}], "heat_capacity_weighted_anharmonic_linewidth_percent_of_frequency": 7.7, "that_linewidth_without_four_phonon_scattering_percent": 4.6, "cubic_forces_at_classical_thermal_displacements_percent_of_harmonic": 19, "four_phonon_percent_of_heat_carrying_phonons_scattering": 32, "tunnelling_percent_of_conductivity": 62}, "structure": {"cell": {"a": 14.141, "b": 6.485, "c": 7.335}, "sites": [["Ca", "4c", 0.2192, 0.25, 0.1137], ["V", "4a", 0, 0, 0], ["V", "4c", 0.1189, 0.25, 0.6494], ["P", "4c", 0.3095, 0.25, 0.6143], ["P", "4c", 0.4314, 0.25, 0.1391], ["O", "4c", 0.0074, 0.25, 0.505], ["O", "4c", 0.0567, 0.25, 0.8775], ["O", "4c", 0.2357, 0.25, 0.4596], ["O", "4c", 0.2486, 0.25, 0.7883], ["O", "4c", 0.4816, 0.25, 0.3271], ["O", "8d", 0.1281, 0.5549, 0.1092], ["O", "8d", 0.1347, 0.5636, 0.6294]], "relaxed_in": "r²SCAN+U (U = 1 eV on V)", "starting_structure": "a measured one from the Crystallography Open Database"}, "ground_state": {"method": "r²SCAN+U", "program": "dft", "energy_above_hull_meV_per_atom": 0, "magnetic_order": "ferromagnetic", "kind_of_order_is_decided_in_this_method": false}, "notes_on_the_results": {"notes": ["The conductivity would be 32% higher without four-phonon scattering, and unchanged in the relaxation-time approximation.", "Our own correction for the longest sound waves, which phono3py's mesh samples poorly, gives 6% of the conductivity.", "The grains' walls are taken to scatter every phonon. The conductivity in grains includes 0.89 W/(m K) of tunnelling, which was calculated again with the walls' scattering added to the modes' widths. The values by axis within one grain include tunnelling.", "Tunnelling isn't calculated again for the mean values without four-phonon scattering and with one isotope of each element, but is held at 0.89 W/(m K).", "By the fitted force constants, the lowest optical mode at Γ is 45 cm⁻¹, moving the atoms mostly along c, with 54% of its kinetic energy on O (15% on O1 and 15% on O6), 26% on V (20% on V1) and 17% on P; and the lowest mode of the waves that double the cell, at q = (1/2, 0, 0), is 33 cm⁻¹, moving the atoms mostly along c, with 47% of its kinetic energy on O (11% on O6 and 11% on O1), 29% on V (19% on V1 and 10% on V2) and 17% on P. Under 40 cm⁻¹ the fit can be off by tens of cm⁻¹, and can hide a weak instability. A mode can be low because its atoms are heavy, so these shares needn't show which atom is held most loosely.", "At 600 K its phonons are strongly damped. Heat then also shifts their frequencies, which is left out, and can change the value by a third or more.", "A separate calculation of its harmonic spectrum, by frozen waves, found no imaginary mode at its own wavevectors.", "The remaining notes are on the crystal's structure and ground state.", "The magnetic order is undecided, since the lowest states are too close to rank with confidence."]}, "run_times": {"this_property": ["Drawing of randomly displaced supercells: 6 s on 4 vCPUs (Intel Xeon).", "r²SCAN+U single point, 36 runs (spin-polarised): from 1.7 min (168 atoms, 4 k-points) to 23 min (280 atoms, 3 k-points) on 16 vCPUs, summing to 4.9 h.", "r²SCAN+U single point, 4 runs (spin-polarised): from 7 s (168 atoms, 4 k-points) to 18 s (280 atoms, 3 k-points) on one H100 GPU, summing to 52 s.", "PBEsol+U single point, 3 runs (56 atoms, spin-polarised): from 27 s (18 k-points) to 4.2 min (64 k-points) on 4 vCPUs, summing to 5.7 min.", "PBEsol+U search for the lowest filling of the orbitals (56 atoms, 4 k-points, spin-polarised, light settings): 13 min on 4 vCPUs (Intel Xeon 6975P-C).", "PBEsol+U relaxation (56 atoms, 24 k-points, spin-polarised, 6 steps): 2.0 min on 4 vCPUs (Intel Xeon Platinum 8488C).", "PBEsol+U single point with band energies (56 atoms, 64 k-points, bands at 73 k-points, spin-polarised): 6 s on one H100 GPU.", "PBEsol+U single point with band energies (56 atoms, 64 k-points, bands at 4 k-points, spin-polarised): 72 s on 4 vCPUs (Intel Xeon 6975P-C).", "PBEsol+U DFPT permittivity and Born charges with their ground state (56 atoms, 48 k-points, 192-point k-mesh for the field's response in a reduced basis, spin-polarised): 11 min on one H100 GPU.", "phono3py and FourPhonon, phonon Boltzmann transport with three-phonon scattering and randomly sampled four-phonon processes, after a fit of force constants to given forces (56 atoms, 75 three-phonon q-points): 13 min on 16 vCPUs (AMD EPYC).", "Together these used 83 vCPU-hours and 12 min of an H100."]}}